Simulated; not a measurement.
{"formula": "RbLiCrCl6", "space_group": "C2", "property": "band gap", "method": {"name": "HSE06, without phonons or spin–orbit coupling", "program": "dft", "known_error": "In our tests on 44 magnetic insulators of 3d metals, HSE06 missed the measured gap, mostly an edge of absorption, by 0.7 eV on average, and was usually too wide."}, "notes": ["The least direct gap is taken within one spin.", "HSE06 can hold up moments and open a false gap in a compound that is really a metal, as many with one d electron or a mixed valence are.", "Coordinates of k are in the reciprocal axes of the conventional cell.", "The remaining notes are on the crystal's structure and ground state.", "The crystal's structure is within 0.1 Å of space group P312.", "r²SCAN+U+rVV10 can choose the wrong magnetic order, or give one to a crystal that really has none.", "With a U, an order of the d orbitals can distort a crystal far more than it really does."], "caution": "The crystal's structure or ground state is in some doubt; see the notes after the results.", "structure": {"cell": {"a": 6.219, "b": 10.849, "c": 7.224, "beta": 90.3}, "sites": [["Rb", "2a", 0, 0, 0], ["Li", "2b", 0, 0.3335, 0.5], ["Cr", "2b", 0, 0.6682, 0.5], ["Cl", "4c", 0.1292, 0.51, 0.6864], ["Cl", "4c", 0.1671, 0.8072, 0.6874], ["Cl", "4c", 0.1965, 0.1762, 0.6848]], "relaxed_in": "r²SCAN+U+rVV10 (U = 1 eV on Cr)", "starting_structure": "a calculated one from the Alexandria database"}, "values": {"band_gap_eV": 1.27, "gap_type": "indirect", "valence_top_at": "Γ", "conduction_bottom_at": "zone-boundary point k = (0, 1, 0)", "least_direct_gap_eV": 1.37, "least_direct_gap_at": "zone-boundary point k = (0, 1, 0)", "sizes_of_the_largest_moments_within_atomic_spheres_μB": {"Cr": 2.07}}, "ground_state": {"method": "r²SCAN+U+rVV10", "program": "dft", "energy_above_hull_meV_per_atom": 127, "band_gap_eV": 0.12, "magnetic_order": "ferromagnetic", "kind_of_order_is_decided_in_this_method": false}, "notes_on_the_results": {"notes": ["Both edges belong to the majority spin.", "The remaining notes are on the crystal's structure and ground state.", "The crystal's relaxation began in space group P312 with 9 atoms in the primitive cell, and didn't keep that symmetry.", "The magnetic order is undecided, since the lowest states are too close to rank with confidence."]}, "run_times": {"this_property": ["HSE06 single point with band energies, 2 runs (9 atoms, 36 k-points, spin-polarised): 86 s (bands at 5 k-points) and 99 s (bands at 6 k-points) on 16 vCPUs (Intel Xeon)."]}}